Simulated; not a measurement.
{"formula": "Rh3B", "space_group": "Cmcm", "property": "band gap", "method": {"name": "HSE06, without phonons or spin–orbit coupling", "program": "dft", "known_error": "In our tests HSE06 closed several narrow gaps, of up to 0.3 eV, and an optical one of 0.75 eV. A zero can also be false where the real crystal has a lower symmetry."}, "caution": "The crystal's structure or ground state is in some doubt; see the notes after the results.", "values": {"band_gap_eV": 0.0}, "structure": {"cell": {"a": 2.787, "b": 8.974, "c": 7.667}, "sites": [["Rh", "4c", 0, 0.0896, 0.25], ["Rh", "8f", 0, 0.3662, 0.072], ["B", "4c", 0, 0.7711, 0.25]], "relaxed_in": "r²SCAN", "starting_structure": "a calculated one, made by putting other elements into a structure from the Materials Project or the Crystallography Open Database and relaxing it with the learned potential PET-OMat"}, "ground_state": {"method": "r²SCAN", "program": "dft", "energy_above_hull_meV_per_atom": 21, "band_gap_eV": 0.0, "magnetic_order": "ferromagnetic"}, "notes_on_the_results": {"notes": ["Neither spin has a gap at the Fermi level in HSE06.", "The remaining notes are on the crystal's structure and ground state.", "DFT often gives a metal weak moments that the real one lacks, so this one's may not be real.", "The ground state leaves out spin–orbit coupling, which is strong on Rh, and can change or remove the moments, and with them the order and any gap."]}, "run_times": {"this_property": ["HSE06 single point with band energies (8 atoms, 192 k-points, bands at 7 k-points, spin-polarised): 46 s on 16 vCPUs (AMD EPYC).", "HSE06 single point (8 atoms, 192 k-points, spin-polarised): 40 s on 16 vCPUs (AMD EPYC).", "Together these used 23 vCPU-minutes."]}}